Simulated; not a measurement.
{"formula": "InGa7As8", "space_group": "F-43m", "property": "band gap", "method": {"name": "HSE06, without phonons or spin–orbit coupling, but for the values that name the coupling", "program": "dft", "known_error": "In our tests on 150 semiconductors to which it gave 1 to 4 eV, HSE06 missed the measured gap by 0.3 eV on average, and was up to about 1 eV too narrow in ionic ones."}, "notes": ["Whether the gap is direct is left open, since the calculated cell is nearly 8 copies of a smaller one, whose bands it folds together.", "The change that spin–orbit coupling makes to the gap is from HSE06 made self-consistent with it.", "In our tests on 16 gaps under 4 eV, HSE06 with the coupling was 0.2 eV narrower than measured on average, and it can be 1 eV narrower in an ionic crystal."], "structure": {"cell": {"a": 11.448}, "sites": [["In", "4a", 0, 0, 0], ["Ga", "4b", 0.5, 0.5, 0.5], ["Ga", "24g", 0.0001, 0.25, 0.25], ["As", "16e", 0.1298, 0.1298, 0.1298], ["As", "16e", 0.625, 0.625, 0.625]], "relaxed_in": "r²SCAN", "starting_structure": "an ordered model of a disordered alloy, made by putting other elements into a structure from the Materials Project or the Crystallography Open Database and relaxing it with the learned potential PET-OMat"}, "values": {"band_gap_eV": 1.06, "gap_type": null, "least_direct_gap_eV": null, "band_gap_with_spin_orbit_eV": 0.93}, "ground_state": {"method": "r²SCAN", "program": "dft", "energy_above_hull_meV_per_atom": 14, "band_gap_eV": 0.68, "magnetic_order": "none"}, "run_times": {"this_property": ["HSE06 single point, 2 runs (16 atoms): 18 s (3×3×3 k-mesh) and 41 s (4×4×4 k-mesh) on 16 vCPUs (AMD EPYC).", "r²SCAN+SOC single point with band energies (16 atoms, 3×3×3 k-mesh, with a search for the band edges over many further k-points): 11 s on 16 vCPUs (AMD EPYC).", "HSE06+SOC single point (16 atoms, 3×3×3 k-mesh): 77 s on 32 vCPUs (AMD EPYC).", "Together these used 60 vCPU-minutes."]}}